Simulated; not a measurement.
{"formula": "Ba4Zr3TiO12", "space_group": "I4mm", "property": "effective masses", "method": {"name": "r²SCAN without spin–orbit coupling or phonons, as the bare bands' conductivity masses, averaged over each edge's carriers at 300 K", "program": "The DFT code and BoltzTraP2 26.3.1", "known_error": "In our tests against HSE06 with spin–orbit coupling, r²SCAN's mean masses were 8% off for the electrons of 12 semiconductors and 13% off for the holes of nine, which were mostly too light."}, "notes": ["A carrier's mass is the harmonic mean over directions.", "The distance to the next band is the least at one k-point, among the states within 0.1 eV of the edge.", "The calculated cell is nearly 4 copies of a smaller one. That folds the bands, so the next band can be the same one, brought from another wavevector.", "The remaining notes are on the crystal's structure and ground state.", "In a wide-gap oxide of Ti, V, Nb, Ta, Mo or W, the gap in r²SCAN is typically 0 to 15% below the measured edge of absorption, by our tests."], "structure": {"cell": {"a": 8.302, "c": 8.323}, "sites": [["Ba", "8c", 0.2495, 0.2495, 0], ["Zr", "2a", 0, 0, 0.2465], ["Zr", "4b", 0, 0.5, 0.2521], ["Ti", "2a", 0, 0, 0.7446], ["O", "2a", 0, 0, -0.0012], ["O", "2a", 0, 0, 0.5141], ["O", "4b", 0, 0.5, 0.0032], ["O", "8d", 0.2421, 0, 0.7533], ["O", "8d", 0.25, 0, 0.2558]], "relaxed_in": "r²SCAN", "starting_structure": "an ordered model of a disordered alloy, made by putting other elements into a structure from the Materials Project or the Crystallography Open Database and relaxing it with the learned potential PET-OMat"}, "values": {"electron_mass_mₑ": 0.84, "electron_masses_by_direction_mₑ": {"in the ab plane": 0.67, "along c": 1.7}, "electron_density_of_states_mass_mₑ": 1.3, "effective_density_of_conduction_states_at_300_K_per_cm3": 3.9e+19, "distance_to_the_next_conduction_band_eV": 0.02, "hole_mass_mₑ": 2.2, "hole_masses_by_direction_mₑ": {"in the ab plane": 1.8, "along c": 3.5}, "hole_density_of_states_mass_mₑ": 4.4, "effective_density_of_valence_states_at_300_K_per_cm3": 2.3e+20, "distance_to_the_next_valence_band_eV": 0.01}, "ground_state": {"method": "r²SCAN", "program": "dft", "energy_above_hull_meV_per_atom": 10, "magnetic_order": "none"}, "run_times": {"this_property": ["r²SCAN single point with band energies, 2 runs (20 atoms, 32 k-points): 14 s (bands at 27 k-points) and 20 s (bands at 29 k-points) on 4 vCPUs (AMD EPYC).", "r²SCAN single point with band energies, 4 runs (20 atoms, 32 k-points): from 28 s to 53 s (both of those: bands at 320 k-points) on 16 vCPUs (AMD EPYC), summing to 2.7 min.", "BoltzTraP2, band interpolation and Boltzmann transport (20 atoms, 9 bands, 424 irreducible k-points): 15 s on 4 vCPUs (AMD EPYC).", "Together these used 46 vCPU-minutes."]}}